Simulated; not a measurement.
{"formula": "C13H14Cl2SiZr", "space_group": "P-1", "property": "band gap", "method": {"name": "HSE06, without phonons or spin–orbit coupling, but for the values that name the coupling", "program": "dft", "known_error": ""}, "notes": ["Coordinates of k are in the reciprocal axes of the conventional cell."], "structure": {"cell": {"a": 7.395, "b": 8.551, "c": 10.683, "alpha": 86.42, "beta": 81.16, "gamma": 88.75}, "sites": [["Zr", "2i", 0.1664, 0.2373, 0.1608], ["Si", "2i", 0.3507, 0.2157, 0.4268], ["C", "2i", 0.0791, 0.5218, 0.2084], ["C", "2i", 0.086, 0.4331, 0.3246], ["C", "2i", 0.1059, 0.9425, 0.2013], ["C", "2i", 0.1069, 0.0116, 0.3187], ["C", "2i", 0.2572, 0.527, 0.1399], ["C", "2i", 0.2702, 0.3845, 0.3298], ["C", "2i", 0.2831, 0.9534, 0.1324], ["C", "2i", 0.2901, 0.2149, 0.6031], ["C", "2i", 0.2875, 0.0631, 0.3243], ["C", "2i", 0.3744, 0.4403, 0.2123], ["C", "2i", 0.3945, 0.0296, 0.2059], ["C", "2i", 0.4164, 0.7569, 0.5319], ["C", "2i", 0.4792, 0.2956, 0.5977], ["H", "2i", 0.0115, 0.1057, 0.831], ["H", "2i", -0.0115, 0.0255, 0.3907], ["H", "2i", 0.0301, 0.5948, 0.6031], ["H", "2i", 0.042, 0.4275, 0.8239], ["H", "2i", 0.1709, 0.2778, 0.6488], ["H", "2i", 0.2931, 0.0972, 0.6492], ["H", "2i", 0.2963, 0.5838, 0.0469], ["H", "2i", 0.3257, 0.9132, 0.0386], ["H", "2i", 0.3239, 0.6722, 0.5872], ["H", "2i", 0.3411, 0.8663, 0.5184], ["H", "2i", 0.4518, 0.7368, 0.321], ["H", "2i", 0.4606, 0.4227, 0.5937], ["H", "2i", 0.4622, 0.9433, 0.822], ["H", "2i", 0.4802, 0.5789, 0.8159], ["Cl", "2i", 0.16, 0.7661, 0.8569], ["Cl", "2i", 0.2962, 0.2593, 0.9367]], "relaxed_in": "r²SCAN+rVV10", "starting_structure": "a measured one from the Crystallography Open Database"}, "values": {"band_gap_eV": 3.7, "gap_type": "indirect, but nearly direct", "valence_top_at": "zone-boundary point k = (0.5, 0, 0.5)", "conduction_bottom_at": "Γ", "least_direct_gap_eV": 3.71, "least_direct_gap_at": "Γ", "band_gap_with_spin_orbit_eV": 3.7}, "ground_state": {"method": "r²SCAN+rVV10", "program": "dft", "energy_above_hull_meV_per_atom": 156, "band_gap_eV": 2.93, "magnetic_order": "none"}, "notes_on_the_results": {"notes": ["Spin–orbit coupling doesn't change the gap in r²SCAN on this structure, and so is taken not to change HSE06's."]}, "run_times": {"this_property": ["HSE06 single point with band energies (62 atoms, 18 k-points, bands at 6 k-points): 85 s on 32 vCPUs (Intel Xeon).", "r²SCAN single point, 2 runs (62 atoms): 6 s (18 k-points) and 13 s (60 k-points) on 16 vCPUs (AMD EPYC).", "r²SCAN single point with band energies, 2 runs (62 atoms, 18 k-points): 16 s (bands at 95 k-points) and 20 s (bands at 14 k-points) on 16 vCPUs.", "r²SCAN+SOC single point with band energies (62 atoms, 18 k-points, with a search for the band edges over many further k-points): 28 s on 16 vCPUs (Intel Xeon).", "Together these used 67 vCPU-minutes.", "Of these, the runs added for a study of the band edges with spin–orbit coupling (methods run: r²SCAN, r²SCAN+SOC) used 22 vCPU-minutes.", "A calculation may also rest on runs that weren't added for it."]}}